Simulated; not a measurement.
{"property": "binding of a point defect to a dislocation", "host": "BP", "host_structure": "zinc-blende", "dislocation": "30° Shockley partial", "burgers_vector": "1/6⟨112⟩, 1.85 Å long", "line": "⟨110⟩", "glide_plane": "{111}", "core": "B core", "form": "glide set, with its core atoms paired along the line", "defect": "interstitial F", "series": ["Interstitials at the 30° Shockley partial (B core) in BP, by defect", "Interstitial F at the dislocations of BP, by dislocation"], "definition": "The defect's energy in the perfect crystal less that at its best place found at the core, each over the same cell without it, so that a positive value means attraction. The defect is defined by the atoms added and removed, and may take any shape. The main value has the Fermi level at the middle of each method's own gap, and on each side the charge that HSE06 makes stable there, among those found. The cores' own bands keep their filling.", "cell": "A periodic cell of 576 atoms, 12.8 Å long along the line, has two straight dislocations of opposite sign, joined by a ribbon of intrinsic stacking fault. Each lies 15 Å from the nearest other, and the cell was strained to cancel its mean stress, except along the line. The two cores are chemically unlike, and can carry opposite charges, which shifts each one's electrostatic potential. One dislocation takes the defect.", "method": "Plane-wave PAW DFT in our DFT code, at 0 K, with no vibrations or spin–orbit coupling. Every run has a cutoff of 330 eV (the middle of its fade, and below the program's default for many elements) and Gaussian smearing of 0.01 eV. r²SCAN relaxed the structures, at its own lattice. The values in HSE06 and a dielectric-dependent r²SCAN hybrid (11.4% exact exchange, which is 1/ε∞ in r²SCAN) are single points on those. Each supercell's energy follows our DFT code's search for lower electronic states, magnetic ones included. The reference is a perfect supercell of 576 atoms with the same length along the line. Forces are under 0.02 eV/Å, at the k-point (¼, ¼, ¼). Charged cells have Kumagai and Oba's correction, with r²SCAN's static permittivity (a mean of 8.8), and the two cells are aligned by the potential at the atoms farthest from the cores. A charge counts only where our own test finds its carriers bound to the defect, and not spread through the cell or along a core. A carrier that only a hybrid's own relaxation would trap is missed.", "search": "At the core the learned potential PET-MAD made 96 relaxations, from unlike hollows and other places and from random leaps. At each charge of the main search another learned potential relaxed 76 starts. DFT relaxed 15 structures: the lowest of those, and at other charges its own lowest and some with a bond opened. The perfect crystal was searched likewise, with 10 in DFT.", "known_errors": "This kind of calculation missed its small check against measurements. In Si, r²SCAN binds neutral O 44% and neutral B 90% more strongly than measured, and neutral Au 53% more weakly, though measurements average over sites. A weaker check of sites, mostly against images of nitride alloys, passed with 9 of 10: in eight cases in GaN, AlN and diamond (four from one experiment) r²SCAN puts the solute on the observed side of the core, as its size alone would, and in GaN it picks the dislocation that gathers more Al, but not the one that gathers more Mg. Binding energies in other hosts, and the charge levels, are unchecked. In 15 repeats, a cell with 1.8 times the atoms changed r²SCAN's binding by 0.025 eV (3%) on average, and by up to 0.08 eV (20%) for a charged dopant in GaAs. In 5, a longer line changed it by 0.016 eV (1%) on average. In 29 random cases, two searches from different seeds, one twice as wide and neither with exchanges of atoms, gave main values within 0.05 eV in 25. For a vacancy and an interstitial in SiC they differed by 0.6 and 0.7 eV (19 and 66%). In 6 cases the energy at some charge differed by over 0.1 eV, so the other charges and the levels are less sure. On 67 bindings in 14 semiconductors, r²SCAN in VASP differed by 0.024 eV (2%) on average, and at most by 0.18 eV (43%), for Cu in InP. That leaves out five in which VASP ended in another spin state, and those in which it gave no value. In 58 tests of r²SCAN, PBEsol and RPBE on small cells, these settings gave forces within 0.5% of those at 600 eV with the default cores.", "doubts": ["A charged defect's binding here includes the electrostatic potential of a charged line, which depends on the distance to the other core, and in a real crystal on its screening."], "charge": {"at_the_core": 1, "in_the_perfect_crystal": 1}, "binding_energy_eV": {"r²SCAN": 2.81, "HSE06": 2.78, "dielectric-dependent r²SCAN hybrid": 2.87}, "agreement": "All find attraction. They span 0.09 eV, or 3% of their mean size.", "by_charge": {"+3": {"r²SCAN at the core": "leaves holes in a band", "r²SCAN in the perfect crystal": "not calculated"}, "+1": {"r²SCAN at the core": "2 B at 1.54 Å, 0.0 μB", "r²SCAN in the perfect crystal": "1 B + 1 P at 1.50–1.65 Å, 0.0 μB", "binding_eV": {"r²SCAN": 2.81, "HSE06": 2.78}}, "0": {"r²SCAN at the core": "1 B at 1.42 Å, 1.0 μB", "r²SCAN in the perfect crystal": "1 B at 1.43 Å, 1.0 μB", "binding_eV": {"r²SCAN": 2.91, "HSE06": 2.77}}, "−1": {"r²SCAN at the core": "5 P + 4 B at 2.12–2.60 Å, 0.0 μB", "r²SCAN in the perfect crystal": "1 B at 1.39 Å, 0.0 μB", "binding_eV": {"r²SCAN": 3.21, "HSE06": 3.16}}, "−3": {"r²SCAN at the core": "changes the other dislocation's bonds, probably by passing carriers to it", "r²SCAN in the perfect crystal": "leaves electrons in a band"}}, "charge_levels": {"about": "Transitions between the charges that count, in eV above the perfect crystal's valence edge, so with no shallow, hydrogen-like ones. HSE06 has only the charges that r²SCAN makes stable, or nearly so, in or near its gap, at the core or in the crystal. The core's are given only within the window in which the clean core stays neutral, as judged by the clean array's bands and by opening a bond to trap two carriers.", "r²SCAN": {"crystal's_gap": 1.42, "in_the_perfect_crystal": {"+1/0": 0.71, "0/−1": 1.36}, "window": [0.15, 1.15], "at_the_core": {"+1/0": 0.61, "0/−1": 1.06}, "binding_eV_with_the_Fermi_level_at_the_window's_ends": [2.81, 3.0]}, "HSE06": {"crystal's_gap": 1.96, "in_the_perfect_crystal": {"+1/0": 1.09, "0/−1": 1.75}, "window": [0.16, 1.69], "at_the_core": {"+1/0": 1.1, "0/−1": 1.37}, "binding_eV_with_the_Fermi_level_at_the_window's_ends": [2.78, 3.09]}}, "by_place": {"about": "r²SCAN's binding at each unlike place that it relaxed, with the charge −1 there and in the perfect crystal. It leaves out 2 where the defect didn't hold that charge or the other dislocation changed, which may be lower.", "columns": ["x from the core's middle (Å)", "y", "the clean site's volume (% over the crystal's)", "nearest atoms", "binding (eV)"], "rows": [[0.1, -0.3, 4.4, "5 P + 4 B at 2.12–2.60 Å", 3.21], [-0.6, -1.7, 6.3, "1 B at 1.42 Å", 1.99], [-0.8, -2.0, 4.2, "1 B at 1.39 Å", 1.76]]}, "structures_in_r²SCAN": {"about": "Of the main states. Atoms are given in Å from the guest, with z along the line, and at the core y normal to {111}. The crystal's nearest neighbours are 1.96 Å apart. An interstitial's clean site is the six nearest atoms of the clean cell. A Löwdin charge depends on its basis, and suits only a comparison of the two places.", "clean_core": {"period_ang": 6.42, "in_6.42_ang_of_line": {"rings_of_3_4_5_or_7_atoms": {"5": 3}, "atoms_without_their_four_usual_neighbours": {"B bonded to 1 B and 3 P": 2}}, "shortest_and_longest_bonds_ang": {"B–P": [1.9, 2.07], "B–B": [1.89, 1.89]}, "least_and_greatest_bond_angle_deg": [88, 128]}, "at_the_core": {"ang_from_the_core's_middle": 0.3, "side": "level with its middle", "clean_site's_Voronoi_volume_percent_over_the_crystal's": 2.5, "electron's_potential_energy_at_the_clean_site_over_the_far_atoms'_eV": 0.54, "nearest_atoms": "2 B at 1.54 Å", "host_atoms_that_moved_over_0.3_bonds": 0, "Lowdin_charge_e": -0.22, "moment_added_to_the_cell_muB": 0.0, "charge_correction_eV": 0.11, "atoms": ["F 0.00 0.00 0.00", "B 0.06 0.31 1.51", "B -0.04 0.32 -1.51", "P -1.78 -0.50 -1.42", "P 1.79 -0.52 1.40", "P -1.65 -0.50 1.96", "P 1.66 -0.51 -1.97", "B -2.62 0.15 0.27", "B 2.63 0.15 -0.28", "P 0.01 2.23 -1.61", "P 0.04 2.23 1.64", "B -0.90 2.83 0.05", "B -1.49 -2.44 -1.04", "B 1.48 -2.47 1.01", "P -0.47 -3.06 0.68", "P -2.70 2.11 0.18", "P 2.73 2.14 -0.15"]}, "in_the_perfect_crystal": {"nearest_atoms": "1 B + 1 P at 1.50–1.65 Å", "host_atoms_that_moved_over_0.3_bonds": 0, "Lowdin_charge_e": -0.26, "moment_added_to_the_cell_muB": 0.0, "charge_correction_eV": 0.11, "atoms": ["F 0.00 0.00 0.00", "B -0.38 -1.45 0.04", "P -0.41 1.60 0.04", "B 1.50 1.88 0.04", "P 0.56 -1.78 -1.62", "P 0.55 -1.77 1.71", "B -1.35 1.78 -1.59", "B -1.35 1.77 1.68", "P -2.29 -1.67 0.04", "B 2.35 -0.96 -1.55", "P 2.35 1.05 -1.55", "B 2.36 -0.96 1.63", "P 2.35 1.05 1.64", "B -0.40 -0.97 -3.15", "P -0.38 1.03 -3.14", "B -0.40 -0.97 3.23", "P -0.38 1.02 3.23"]}}, "run_times": ["r²SCAN relaxation of the host alone in the dipole's cell, with a search for lower electronic states, in our DFT code (576 atoms): 23 s on one H100.", "a search of a defect's sites and shapes, with the learned potential PET-MAD, 2 runs (576 atoms): 416 to 610 s each on 16 vCPUs (AMD EPYC 9755).", "r²SCAN relaxation of the defect in the dipole's cell, with a search for lower electronic states, in our DFT code, 15 runs (577 atoms): 20 to 65 s each on one H100.", "relaxations with a learned potential, and not DFT, 10 runs (577 atoms): 10 to 18 s each on one shared H100.", "r²SCAN relaxation of the host after the guest has left, in the dipole's cell, with a search for lower electronic states, in our DFT code (576 atoms): 20 s on one H100.", "HSE06 single point of the defect in the dipole's cell, with a search for lower electronic states, in our DFT code, 3 runs (577 atoms): 32 to 34 s each on one H100.", "HSE06 single point of the host alone in the dipole's cell, with a search for lower electronic states, in our DFT code (576 atoms): 33 s on one H100.", "r²SCAN relaxation of carriers that the clean core traps, in the dipole's cell, with a search for lower electronic states, in our DFT code, 2 runs (576 atoms): 23 to 29 s each on one H100.", "dielectric-dependent r²SCAN hybrid single point of the defect in the dipole's cell, with a search for lower electronic states, in our DFT code (577 atoms): 41 s on one H100.", "dielectric-dependent r²SCAN hybrid single point of the host alone in the dipole's cell, with a search for lower electronic states, in our DFT code (576 atoms): 44 s on one H100.", "r²SCAN relaxation of the host alone in the perfect supercell, with a search for lower electronic states, in our DFT code (576 atoms): 20 s on one H100.", "r²SCAN relaxation of the defect in the perfect supercell, with a search for lower electronic states, in our DFT code, 10 runs (577 atoms): 19 to 36 s each on one H100.", "HSE06 single point of the defect in the perfect supercell, with a search for lower electronic states, in our DFT code, 3 runs (577 atoms): 32 to 35 s each on one H100.", "HSE06 single point of the host alone in the perfect supercell, with a search for lower electronic states, in our DFT code (576 atoms): 32 s on one H100.", "dielectric-dependent r²SCAN hybrid single point of the defect in the perfect supercell, with a search for lower electronic states, in our DFT code (577 atoms): 39 s on one H100.", "dielectric-dependent r²SCAN hybrid single point of the host alone in the perfect supercell, with a search for lower electronic states, in our DFT code (576 atoms): 41 s on one H100."]}